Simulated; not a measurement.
{"formula": "HgSnSe", "space_group": "Cmme", "property": "surface energy and work function", "of": {"face": "(0 1 0)", "termination": "half a plane of Hg, with SnSe at 1.50 Å beneath it as cut"}, "method": {"name": "r²SCAN+rVV10 on a slab", "program": "dft", "known_error": "In our r²SCAN tests, work functions were 0.2 eV too low on average and up to 0.7 (37 faces of 16 crystals), and five elements' mean surface energies within 21% of measurement; compounds' are untested."}, "notes": ["The surface stress is rough: in our test on one face of a metal, it went from 0.8 to 1.9 N/m with the mesh and the thickness.", "The cut leaves half of one plane on each side, and a face that ends in a whole plane can have very different values.", "The cut breaks 7.6 Hg–Hg (2.96 to 3.01 Å), 7.6 Sn–Se (3.01 Å) and 3.8 Hg–Sn (3.36 Å) bonds per nm², for the two new faces together.", "The slab is bare and stoichiometric. A learned potential (PET-OMat) chose its cut and starting positions, from which r²SCAN+rVV10 relaxed it, with its middle held. A reconstruction may have been missed, and no other thickness was tried.", "The values leave out spin–orbit coupling."], "caution": "Some of these results are doubtful; see the notes after them.", "values": {"surface_energy_J_per_m2": 0.39, "work_function_eV": 4.3, "tensile_surface_stress_averaged_over_directions_N_per_m": -0.2, "outer_atoms_move_out_from_slab_middle_A": {"Hg": -0.1}}, "structure": {"cell": {"a": 5.913, "b": 6.014, "c": 8.958}, "sites": [["Hg", "4c", 0, 0, 0], ["Sn", "4g", 0, 0.25, 0.3358], ["Se", "4g", 0, 0.25, 0.6445]], "relaxed_in": "r²SCAN+rVV10", "starting_structure": "a calculated one from the Alexandria database", "slab": {"atoms": 30, "thickness_A": 15.0, "surface_cell": {"a": 5.91, "b": 8.96, "gamma": 90.0}}}, "ground_state": {"method": "r²SCAN+rVV10", "program": "dft", "energy_above_hull_meV_per_atom": 43, "magnetic_order": "none"}, "notes_on_the_results": {"notes": ["Relaxing forms new Hg–Hg bonds of 3.16 Å in place of severed ones.", "It moves Hg atoms by up to 1.4 Å, so the values are of a face that has rearranged, and may no longer end as it was cut.", "The atoms of so soft a crystal can stay where the learned potential left them, with forces under the limit, so the outer atoms' moves are unsure.", "Another cut of this face gives 0.38 J/m², as the mean of its two sides.", "The remaining notes are on the crystal's structure and ground state.", "The crystal's relaxation began in space group C2/m with 6 atoms in the primitive cell, and ended within 0.03 Å of the higher symmetry of space group Cmme."]}, "run_times": {"this_property": ["The learned potential PET-OMat, first guess at the structure, which DFT may not use (6 atoms): 15 s on 4 vCPUs (AMD EPYC).", "The learned potential PET-OMat, screening and relaxations of candidate slabs, 4 runs (at most 112 atoms): from 66 s (1 face) to 4.9 min (13 faces) on 16 vCPUs, summing to 9.2 min.", "r²SCAN+rVV10 relaxation in a fixed cell, 6 runs (cell with vacuum): from 1.8 min (30 atoms, 35 k-points, 7 steps) to 6.1 min (48 atoms, 27 k-points, 13 steps) on 16 vCPUs (AMD EPYC), summing to 23 min.", "r²SCAN+rVV10 single point, 11 runs: from 27 s (6 atoms, 1,326 k-points) to 3.8 min (48 atoms, 49 k-points, cell with vacuum) on 16 vCPUs (AMD EPYC), summing to 17 min.", "Together these used 13 vCPU-hours.", "These runs were for 6 cuts of its faces together."]}}